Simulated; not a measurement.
{"formula": "InP", "space_group": "P6_3mc", "property": "self-trapping of a carrier as a small polaron", "of": {"carrier": "electron"}, "method": {"name": "r²SCAN+rVV10 supercell at one k-point, searched from several distortions in PBEsol, with the carrier's self-interaction avoided by taking its energy from an orbital of the distorted, neutral cell and its forces from a run with a twentieth of it", "program": "VASP 6.6.1, with our DFT code for the permittivities", "known_error": "In 34 cases in oxides and halides, of which only three were free holes, it agreed with measurement on whether a carrier traps itself."}, "notes": ["A starting distortion around a single atom was calculated for In, and for no other element.", "The remaining notes are on the crystal's structure and ground state.", "The gap in r²SCAN+rVV10 is typically 20 to 30% too narrow, by our tests."], "caution": "Some of these results are doubtful; see the notes after them.", "structure": {"cell": {"a": 4.155, "c": 6.82}, "sites": [["In", "2b", "1/3", "2/3", 0], ["P", "2b", "1/3", "2/3", 0.3745]], "relaxed_in": "r²SCAN+rVV10", "starting_structure": "a calculated one from the Open Quantum Materials Database"}, "values": {"trapping_energy_eV": 0.0}, "ground_state": {"method": "r²SCAN+rVV10", "program": "our DFT code", "energy_above_hull_meV_per_atom": 0, "magnetic_order": "none"}, "notes_on_the_results": {"notes": ["The supercell has 48 atoms, and its images lie 10.8 Å apart. In that cell, at one mean-value k-point, away from Γ, VASP relaxed two starting distortions with PBEsol, in which none bound the electron, and then the likeliest of them with r²SCAN+rVV10. In r²SCAN+rVV10, at that k-point, the undistorted cell's lowest empty orbital is 71% on In and 29% on P, counting only what lies within spheres about the atoms, which would miss much of it if it is s-like.", "No self-trapped electron was found. From the likeliest starting structure it spread too far to count as localised in both functionals, even when the forces that it exerts on the atoms were artificially increased. So the trapping energy is given as 0. A large polaron, wider than the cell, isn't ruled out.", "Another form of this crystal is 5 meV per atom lower, so this one may be unstable to a distortion that this supercell can't hold."]}, "run_times": {"this_property": ["Our DFT code, r²SCAN single point, 2 runs (4 atoms): 5 s (144 k-points) and 6 s (486 k-points) on 4 vCPUs (AMD EPYC).", "Our DFT code, r²SCAN single point with band energies, 2 runs (4 atoms, 144 k-points): 8 s (bands at 64 k-points) and 9 s (bands at 3 k-points) on 4 vCPUs.", "Our DFT code, r²SCAN DFPT Γ-point phonons, permittivity and Born charges with their ground state (4 atoms, 320 k-points, 847-point k-mesh for the density and further k-points of its own for the field's response): 73 s on 4 vCPUs (AMD EPYC).", "pydefect, finite-size charge corrections: 3 s on 4 vCPUs (AMD EPYC)."]}}